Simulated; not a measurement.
{"formula": "LaRh4As3", "space_group": "P4/mmm", "property": "optical response and colour of a metal", "method": {"name": "r²SCAN", "program": "dft", "known_error": "In our tests on 21 metals, its reflectance near 633 nm missed the measured one by 4 percentage points in the median, but by 19 to 28 in copper, TiN and AuAl₂, and in an earlier test by 38 in VN."}, "notes": ["The spectrum is that of independent particles, without local fields or spin–orbit coupling. The free electrons' damping isn't calculated, but taken as 0.1 eV. The transitions between bands are smeared by 0.1 eV, and their lifetimes, which would smooth peaks and dips, are left out.", "A reflectance is a flat surface's at normal incidence, and the colour is that of its mirror reflection in daylight. They and ε are means over polarisations. The film is free-standing and has that mean ε, and the sunlight is AM1.5G. The sphere is far smaller than the wavelength, and a value for a range is a mean over photon energy.", "r²SCAN misplaces the f levels of La, so the transitions from or to them are unreliable.", "The lowest plasmon is taken as the first energy at which ε₁ rises through zero with an ε₂ under 2, or under 5 if that zero is sharp. The strongest peak of energy loss can lie far higher. Over 8 eV ε₁ often grazes zero, so the plasmon can be many eV wide, and another zero could have counted. Its energy hasn't been tested against measurement."], "values": {"unscreened_plasma_energy_of_free_electrons_eV": 3.35, "least_unscreened_plasma_energy_over_polarisations_eV": 3.09, "polarisation_of_plasmon_and_onset": "across c", "lowest_plasmon_eV": 10.22, "interband_onset_eV": null, "reflectance_percent": {"450 nm": 49, "550 nm": 51, "633 nm": 57, "650 nm": 59}, "permittivity_at_633_nm": {"ε1": -4.0, "ε2": 17}, "interband_ε2": {"0.5 eV": 60, "0.75 eV": 41, "1 eV": 36, "1.25 eV": 33, "1.5 eV": 30, "2 eV": 16, "3 eV": 10, "5 eV": 9.2}, "plasmonic_quality_−ε1/ε2_at_633_nm": 0.24, "colour_CIELAB": {"L*": 77, "a*": 3, "b*": 3, "C*": 4}, "sunlight_absorbed_by_an_opaque_piece_percent": 43, "daylight_through_a_10_nm_film_percent": 28, "width_of_hyperbolic_range_eV": 0.0, "absorption_of_a_small_sphere_in_water_um2_per_um3": {"400 to 700 nm": 19, "700 to 1350 nm": 4.5}, "mean_interband_ε2_from_800_to_2500_nm": 38}, "structure": {"cell": {"a": 4.048, "c": 8.705}, "sites": [["La", "1a", 0, 0, 0], ["Rh", "4i", 0, 0.5, 0.3345], ["As", "1b", 0, 0, 0.5], ["As", "2h", 0.5, 0.5, 0.1803]], "relaxed_in": "r²SCAN", "starting_structure": "a calculated one from the Alexandria database"}, "ground_state": {"method": "r²SCAN", "program": "dft", "energy_above_hull_meV_per_atom": 49, "magnetic_order": "none"}, "notes_on_the_results": {"notes": ["The free electrons' plasma energy is 3.35 eV (3.5 across c and 3.1 along c). The plasmon is given for light polarised across c, where the crystal conducts best. That polarisation's ε₁ first rises through zero at 0.80 eV, but with an ε₂ of 37 that is too damped to count as a plasmon. The lowest zero that is sharp, or has little loss, is the plasmon at 10.22 eV.", "For light polarised across c, the ε₂ of the transitions between bands is already over 1 at 0.3 eV, the lowest energy that is looked at, so no onset is given. A clear window, in which it stays under 1 just above the plasmon, is looked for only where the plasmon lies under 5 eV.", "At 633 nm, depending on the polarisation, it reflects 56% across c and 60% along c, a contrast of 4 points.", "The absorption of a small sphere of it in water has no strong, clear peak between 0.5 and 5 eV, but rises to 51 μm² per μm³ by 5 eV. The sphere's plasmon needs ε₁ near −3.5 and a small ε₂.", "From 6.39 eV to 7.26 eV, ε₁ is negative for one polarisation and positive for another, and that is the widest of several such stretches. But to count as hyperbolic it has to be larger in size than ε₂ in both, and no such range is 0.05 eV wide. Within that stretch it comes nearest at 7.12 eV, where ε is 0.48 + 5.8i across c and −0.96 + 5.7i along c."]}, "run_times": {"this_property": ["r²SCAN single point with independent-particle optics (8 atoms, 432 k-points, 138 bands, k·p interpolation between the k-points): 1.8 min on 4 vCPUs (AMD EPYC)."]}}